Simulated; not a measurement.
{"formula": "Yb(OH)2Cl", "space_group": "Pnma", "property": "a calculation that gave no result", "of": {"calculation": "an absorption spectrum", "settings": {"gap": "HSE06", "wavelength": 589, "thickness": 500}}, "method": {"name": "an absorption spectrum, for the crystal as relaxed in r²SCAN+rVV10", "program": "dft"}, "notes": ["The remaining notes are on the crystal's structure and ground state.", "r²SCAN binds trivalent Yb too weakly, by about 0.6 eV for each Yb atom beyond its usual error, and divalent YbCl₂ by 0.4, in our tests against measurement. It also puts Yb's filled 4f levels too high, which narrows the gap of a compound of divalent Yb or closes it.", "Beside the open 4f shell of trivalent Ce, Eu or Yb, the gap in r²SCAN+rVV10 usually opens at the 4f levels, and was 4 to 8 times too narrow in our tests on five oxides.", "r²SCAN+rVV10 can choose the wrong magnetic order, or give one to a crystal that really has none."], "structure": {"cell": {"a": 12.559, "b": 3.53, "c": 6.11}, "sites": [["Yb", "4c", 0.0546, 0.25, 0.2515], ["O", "4c", 0.0453, 0.25, 0.8678], ["O", "4c", 0.4185, 0.25, 1.0014], ["H", "4c", 0.1165, 0.25, 0.8063], ["H", "4c", 0.3453, 0.25, 0.0515], ["Cl", "4c", 0.2869, 0.25, 0.6054]], "relaxed_in": "r²SCAN+rVV10", "starting_structure": "a calculated one from the Materials Project"}, "ground_state": {"method": "r²SCAN+rVV10", "program": "dft", "energy_above_hull_meV_per_atom": 0, "magnetic_order": "antiferromagnetic"}, "notes_on_the_results": {"notes": ["The electrons settled in another state when the spectrum was calculated."]}, "run_times": {"this_calculation": ["r²SCAN+rVV10 single point with independent-particle optics (24 atoms, 162 k-points, 83 empty bands, spin-polarised): 18 min on 16 vCPUs (AMD EPYC)."]}}